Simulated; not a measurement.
{"formula": "IrZnBi", "space_group": "I4/mmm", "property": "relaxed structure and formation energy", "method": {"name": "r²SCAN", "program": "dft", "known_error": "On compounds other than oxides and halides in our tests, it missed measured formation enthalpies by 0.06 eV per atom and volumes by 1.6% on average. Its competing phases and elements may have used any of our builds. Put on one zero, their energies agreed within 0.13 meV per atom in nine of ten, but about one magnetic run in fifty ended in another state."}, "notes": ["A learned potential took the relaxation's first steps, and DFT finished it. No distortion of lower symmetry was looked for, except any that an order of spins or orbitals brings, so the crystal may be unstable against one.", "The values with spin–orbit coupling rest on a further run, with no atom moved. All the others leave it out. In our tests on four compounds of Pb, formation energies lay 0.12 eV per atom below measured enthalpies on average without the coupling, and 0.03 below with it.", "The hull is built from a list of measured and predicted phases of these elements, in the same method. Most of those were relaxed by a learned potential and then loosely by DFT, which in a few left the potential's cell as it was.", "In our tests the cohesive energies of 22 transition metals missed by 0.4 eV per atom on average, and a compound carries its elements' errors in proportion.", "Without spin–orbit coupling, which lowers free atoms of Tl, Pb, Bi and Po, the cohesive energy is too high.", "The states at the Fermi level are averaged over about 0.1 eV.", "The formation energy is relative to fcc Ir, hcp Zn and rhombohedral Bi.", "Our list of phases has no other structure of this formula, so none was compared."], "values": {"formation_energy_eV_per_atom": -0.043, "energy_above_hull_meV_per_atom": 137, "cohesive_energy_eV_per_atom": 3.67, "band_gap_eV": 0.0, "states_at_fermi_level_per_eV_per_atom": 0.37, "unenhanced_sommerfeld_coefficient_mJ_per_K2_per_mol_of_atoms": 0.88, "density_g_per_cm3": 13.65, "volume_Å3_per_atom": 18.92, "magnetic_order": "none", "formation_energy_with_spin_orbit_eV_per_atom": 0.032, "band_gap_with_spin_orbit_eV": 0.0, "states_at_fermi_level_with_spin_orbit_per_eV_per_atom": 0.39, "dimensions_of_bonding": 3, "is_polar": false, "nearest_neighbours_Å": {"Ir–Zn": 2.55, "Ir–Bi": 2.89}, "neighbours": {"Ir": "4 Zn at 2.55 Å, 5 Bi (1 at 2.89 and 4 at 3.01 Å) and 1 Ir at 3.10 Å", "Zn": "4 Ir at 2.55 Å, 4 Zn at 2.86 Å and 4 Bi at 3.21 Å", "Bi": "5 Ir (1 at 2.89 and 4 at 3.01 Å), 4 Zn at 3.21 Å and 4 Bi at 3.46 Å"}, "lowest_mixture_of_other_formulas": [{"formula": "IrBi3", "space_group": "Im-3", "share_of_atoms": 0.444, "formation_energy_eV_per_atom": -0.063, "structure_is_by_analogy": true}, {"formula": "Ir4Zn9", "space_group": "I4/mmm", "share_of_atoms": 0.289, "formation_energy_eV_per_atom": -0.305, "structure_is_from": "our own calculations"}, {"formula": "IrZn", "space_group": "C2/m", "share_of_atoms": 0.267, "formation_energy_eV_per_atom": -0.24, "structure_is_from": "OQMD"}], "energy_above_that_mixture_meV_per_atom": 137}, "structure": {"cell": {"a": 4.048, "c": 13.86}, "sites": [["Ir", "4e", 0, 0, 0.112], ["Zn", "4c", 0, 0.5, 0], ["Bi", "4e", 0, 0, 0.3205]], "relaxed_in": "r²SCAN", "before_relaxation": {"source": "a calculated one from the Alexandria database", "space_group": "I4/mmm", "cell": {"a": 4.085, "c": 14.031}, "sites": [["Ir", "4e", 0, 0, 0.112], ["Zn", "4c", 0, 0.5, 0], ["Bi", "4e", 0, 0, 0.3199]]}}, "notes_on_the_results": {"notes": ["No lower state came from starting with parallel spins."]}, "run_times": {"relaxation_and_ground_state": ["The learned potential PET-MAD, first guess at the structure, which DFT may not use (6 atoms): 14 s on 4 vCPUs (AMD EPYC).", "r²SCAN single point, 5 runs (6 atoms): from 7 s (288 k-points, light settings) to 15 s (288 k-points, spin-polarised, light settings) on 4 vCPUs, summing to 58 s.", "r²SCAN relaxation (6 atoms, 400 k-points, 6 steps): 25 s on 4 vCPUs (Intel Xeon).", "r²SCAN single point with band energies (6 atoms, 400 k-points, bands at 184 k-points): 26 s on 4 vCPUs (Intel Xeon).", "r²SCAN single point with density of states (6 atoms, 147 k-points, 1,176-point k-mesh for the density of states): 11 s on 4 vCPUs (AMD EPYC).", "r²SCAN+SOC single point with density of states (6 atoms, 147 k-points, 1,176-point k-mesh for the density of states): 10 s on 16 vCPUs (AMD EPYC).", "Together these used 12 vCPU-minutes."]}}